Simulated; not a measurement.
{"material": "amorphous SiO₂/largely crystalline HfO₂ with an oxide layer of 50% La and 50% Zr", "family": "dipole layers between amorphous silica and largely crystalline hafnia", "design": {"dopant": "Zr", "codopant": "La", "share": 50}, "added_cations_1e14_per_cm2": {"La": 3.63, "Zr": 3.63}, "method": "Learned potentials made this structure. NEP89 quenched the two films, and PET-MAD relaxed them, and then, with every mass set to 25 u, melted the middle of the stack at 5000 K, held it at 3200 K for 4.5 ps, cooled it to 1400 K in 9 ps and then to 100 K, and relaxed it. r²SCAN at 500 eV (PAW, Γ point, dipole correction) then relaxed it for up to 12 steps, towards 0.12 eV/Å. Atoms tagged 0 stayed where the potentials put them, and those tagged 2 moved as one body. The undoped stacks' and crystalline oxides' values were calculated beforehand in the DFT code, with the same PAW files. A threshold shift is the vacuum step of a blank, which is the same stack with a layer of HfO₂, less this stack's.", "check_against_measurements": "This method missed its check: for six elements, differences between mean shifts were 0.32 V off, where 0.25 was allowed and predicting no change gives 0.44. That supports a large change's direction, and not its size. The other quantities are unchecked. No measured shift was compared for Zr.", "limits": "There is no silicon channel, gate metal or fixed charge, and the layer was put at the interface by hand. The potentials have no explicit long-range electrostatics. PET-MAD's energies favour large dipoles more than r²SCAN's do, so it probably exaggerates differences between layers. The slab's free faces can set its gap. The melt's height is fixed by an assumed volume for each oxide, which the added thickness mostly repeats.", "note": "This is one small glass. Its step scatters from glass to glass by 0.6 to 1.2 V, depending on the layer, so only the mean of many is a prediction. A state's shares are as the DFT code divides it among the atoms, and another division would give other shares.", "zero_of_the_shifts": "The blank only adds HfO₂ to HfO₂, which should shift nothing, yet its vacuum step lies 0.26 ± 0.05 V from that of the stack with no layer, for an unknown cause. So the zero of these shifts is unsure by about that much, and those from the blank were mostly more negative than the measured ones.", "threshold_shift_of_all_cells_V": {"mean": -0.437, "standard_error": 0.067, "cells": 128, "mean_from_the_stack_with_no_layer": -0.173}, "r2SCAN": {"vacuum_step_hafnia_less_silica_eV": -2.204, "slab_gap_eV": 3.255, "highest_filled_state_shares": {"Si": 0.03, "O": 0.94, "Hf": 0.0, "Zr": 0.0, "La": 0.03}, "lowest_empty_state_shares": {"Si": 0.0, "O": 0.39, "Hf": 0.61, "Zr": 0.0, "La": 0.0}, "threshold_shift_V": 1.242, "largest_force_left_eV_per_angstrom": 1.25, "dopants": {"La": {"effective_coordination_number": 3.98, "oxygen_bond_angstrom": 2.307, "share_of_its_oxygens_on_Si": 0.67, "share_of_its_oxygens_on_Hf": 0.39}, "Zr": {"effective_coordination_number": 5.71, "oxygen_bond_angstrom": 2.112, "share_of_its_oxygens_on_Si": 0.35, "share_of_its_oxygens_on_Hf": 0.7}}, "Si_O_Si_bridges": 39, "oxygens_on_one_Si": 18, "O_O_bonds": 0}, "structure_from_the_learned_potentials": {"cell_angstrom": [10.5, 10.5, 29.0], "elements": "Si O Si O O Si Si O Si O O O O Si O Si O O O O Si O Si O O Si Si Si O O O O Si O O Si O O O Si O O O Si O Si O O O O O O O Si Si O O O O O O O Si Si Si O Si O O Si O O Hf Hf Hf Hf Hf O O O Hf Hf O Hf Hf O O O O O O Hf O O O O O O Hf Hf O Hf O O O O O O Hf O O O Hf O Hf O Hf Hf O O O O O Hf O Hf O O O O O Hf Hf O Hf Hf O O O O O O O O Zr Zr Zr La O O O O O O La O La O O O La O O Zr O O", "tags": "1111001010010000000001011110000101010010101000101011001100011111111100112221222221112211211212121111121211121212221211212212121212211221211121221111111111111111111111", "positions_angstrom": [[7.643, 4.983, 8.892], [5.813, 2.51, 11.701], [8.818, 0.933, 11.61], [3.692, 4.634, 12.158], [0.617, 8.298, 5.587], [5.634, 7.336, 8.267], [7.15, 3.402, 11.577], [6.863, 6.361, 8.717], [1.224, 9.944, 15.534], [8.092, 10.269, 7.663], [0.619, 5.64, 5.722], [4.81, 7.888, 9.592], [3.835, 1.949, 5.096], [0.667, 4.243, 6.552], [4.625, 6.351, 7.441], [8.202, 0.136, 6.068], [4.425, 3.103, 7.338], [7.179, 9.641, 5.257], [0.771, 4.534, 8.151], [8.822, 2.155, 8.297], [4.677, 1.736, 8.176], [7.289, 4.418, 12.837], [8.435, 2.931, 6.93], [2.261, 8.818, 9.46], [7.042, 4.124, 10.127], [2.817, 4.892, 10.866], [4.803, 1.33, 11.262], [1.352, 7.004, 6.183], [7.817, 1.752, 5.946], [5.42, 7.312, 5.095], [9.778, 3.491, 6.23], [8.112, 0.451, 10.183], [3.579, 0.453, 5.739], [8.334, 5.258, 15.079], [2.006, 3.444, 6.12], [3.354, 7.919, 10.348], [9.753, 10.49, 5.588], [1.272, 7.04, 7.816], [2.737, 6.468, 10.519], [5.799, 8.831, 5.661], [5.435, 10.39, 11.316], [2.869, 7.014, 5.634], [3.439, 1.386, 12.236], [7.788, 0.97, 8.711], [6.238, 1.427, 8.5], [0.658, 9.84, 6.084], [9.075, 5.603, 9.363], [2.009, 0.063, 5.53], [1.271, 4.229, 10.881], [0.725, 9.852, 7.693], [6.82, 0.69, 16.505], [2.112, 8.585, 15.846], [3.978, 0.544, 7.317], [3.627, 3.347, 5.942], [9.308, 6.926, 10.376], [10.402, 0.724, 11.569], [5.976, 8.555, 7.254], [4.214, 4.76, 5.343], [7.401, 4.099, 7.453], [1.31, 2.125, 9.099], [10.23, 6.437, 11.602], [4.108, 1.604, 9.74], [6.96, 4.664, 14.424], [1.521, 3.677, 9.31], [9.091, 8.433, 15.436], [8.513, 2.545, 11.675], [0.904, 8.424, 8.605], [7.519, 8.849, 15.129], [4.566, 9.791, 5.178], [4.319, 6.324, 5.838], [8.108, 0.107, 12.771], [3.116, 4.158, 9.426], [6.876, 4.398, 22.373], [9.463, 2.645, 23.472], [4.213, 9.648, 23.464], [2.726, 4.339, 17.981], [9.466, 9.645, 23.469], [8.316, 0.899, 23.897], [5.467, 6.146, 21.889], [2.745, 6.147, 22.084], [1.629, 4.398, 22.376], [5.556, 6.127, 19.785], [4.231, 4.571, 19.307], [0.103, 2.886, 19.681], [9.462, 6.144, 23.471], [5.507, 4.401, 23.848], [9.585, 7.618, 19.729], [6.904, 6.225, 18.296], [0.257, 7.9, 23.838], [3.967, 9.934, 17.977], [4.385, 2.881, 14.64], [1.63, 7.899, 22.368], [9.005, 9.944, 18.858], [8.315, 4.398, 23.9], [9.093, 2.228, 18.554], [0.256, 4.394, 23.846], [1.504, 7.934, 20.321], [1.5, 4.387, 20.271], [3.007, 8.055, 17.7], [2.523, 0.903, 18.323], [4.9, 8.649, 14.102], [6.878, 7.893, 22.37], [3.98, 1.0, 19.904], [2.742, 2.65, 22.088], [1.096, 0.927, 20.047], [4.218, 7.748, 19.443], [6.641, 7.923, 20.297], [0.218, 2.64, 21.89], [5.125, 9.623, 19.705], [7.997, 6.144, 22.078], [3.214, 4.862, 16.25], [5.464, 2.656, 21.888], [6.88, 0.898, 22.37], [2.742, 9.649, 22.076], [0.228, 9.458, 19.776], [5.506, 0.9, 23.837], [3.0, 8.364, 13.775], [7.649, 0.856, 18.333], [8.316, 7.891, 23.897], [9.787, 4.739, 19.038], [7.992, 2.65, 22.083], [3.066, 7.902, 23.895], [4.494, 0.494, 15.389], [4.213, 2.65, 23.474], [1.494, 9.556, 18.247], [1.627, 0.898, 22.37], [1.912, 3.36, 14.102], [3.066, 0.896, 23.895], [4.617, 7.784, 16.65], [0.215, 9.649, 21.884], [5.507, 7.898, 23.841], [5.416, 2.13, 16.226], [5.23, 2.715, 19.706], [3.066, 4.401, 23.905], [4.215, 6.149, 23.474], [0.538, 6.169, 19.775], [5.465, 9.644, 21.881], [1.425, 2.766, 18.187], [6.517, 9.413, 18.203], [6.543, 4.339, 20.299], [0.222, 6.143, 21.891], [3.938, 2.446, 17.728], [0.256, 0.893, 23.844], [7.989, 9.645, 22.088], [2.844, 1.661, 14.219], [3.61, 4.804, 14.21], [5.65, 9.35, 15.912], [6.796, 8.878, 12.359], [1.834, 0.816, 16.207], [8.986, 7.649, 16.89], [3.273, 8.642, 11.79], [7.963, 7.575, 10.942], [10.147, 8.119, 9.533], [10.128, 9.736, 15.709], [1.792, 0.564, 10.574], [6.578, 0.893, 20.095], [10.409, 5.572, 13.523], [1.818, 10.142, 13.968], [6.82, 3.382, 15.482], [6.463, 2.682, 18.106], [8.113, 4.431, 17.373], [2.395, 6.494, 13.862], [1.908, 6.263, 18.239], [7.988, 7.986, 18.567], [5.545, 5.442, 14.46], [9.798, 7.57, 14.297]]}, "structure_after_r2SCAN": {"cell_angstrom": [10.5, 10.5, 29.0], "elements": "Si O Si O O Si Si O Si O O O O Si O Si O O O O Si O Si O O Si Si Si O O O O Si O O Si O O O Si O O O Si O Si O O O O O O O Si Si O O O O O O O Si Si Si O Si O O Si O O Hf Hf Hf Hf Hf O O O Hf Hf O Hf Hf O O O O O O Hf O O O O O O Hf Hf O Hf O O O O O O Hf O O O Hf O Hf O Hf Hf O O O O O Hf O Hf O O O O O Hf Hf O Hf Hf O O O O O O O O Zr Zr Zr La O O O O O O La O La O O O La O O Zr O O", "tags": "1111001010010000000001011110000101010010101000101011001100011111111100112221222221112211211212121111121211121212221211212212121212211221211121221111111111111111111111", "positions_angstrom": [[7.698, 5.013, 8.833], [5.884, 2.63, 11.675], [8.823, 0.857, 11.614], [3.89, 4.863, 11.98], [0.617, 8.298, 5.587], [5.634, 7.336, 8.267], [7.276, 3.425, 11.51], [6.863, 6.361, 8.717], [1.417, 10.34, 15.386], [8.092, 10.269, 7.663], [0.619, 5.64, 5.722], [4.839, 7.913, 9.602], [3.835, 1.949, 5.096], [0.667, 4.243, 6.552], [4.625, 6.351, 7.441], [8.202, 0.136, 6.068], [4.425, 3.103, 7.338], [7.179, 9.641, 5.257], [0.771, 4.534, 8.151], [8.822, 2.155, 8.297], [4.677, 1.736, 8.176], [7.482, 4.542, 12.657], [8.435, 2.931, 6.93], [2.298, 8.902, 9.397], [7.206, 4.09, 10.053], [2.894, 5.028, 10.759], [4.839, 1.502, 11.201], [1.352, 7.004, 6.183], [7.817, 1.752, 5.946], [5.42, 7.312, 5.095], [9.778, 3.491, 6.23], [8.088, 0.415, 10.184], [3.579, 0.453, 5.739], [8.601, 5.639, 14.767], [2.006, 3.444, 6.12], [3.361, 8.02, 10.303], [9.753, 10.49, 5.588], [1.272, 7.04, 7.816], [2.656, 6.614, 10.504], [5.799, 8.831, 5.661], [5.418, 10.544, 11.201], [2.869, 7.014, 5.634], [3.496, 1.619, 12.174], [7.788, 0.97, 8.711], [6.238, 1.427, 8.5], [0.658, 9.84, 6.084], [9.128, 5.681, 9.228], [2.009, 0.063, 5.53], [1.412, 4.261, 10.873], [0.725, 9.852, 7.693], [7.056, 1.178, 16.183], [2.333, 9.002, 15.706], [3.978, 0.544, 7.317], [3.627, 3.347, 5.942], [9.346, 6.962, 10.273], [10.402, 0.645, 11.523], [5.976, 8.555, 7.254], [4.214, 4.76, 5.343], [7.401, 4.099, 7.453], [1.422, 2.179, 9.099], [10.296, 6.462, 11.464], [4.105, 1.757, 9.718], [7.2, 5.066, 14.149], [1.608, 3.738, 9.282], [9.459, 8.646, 15.466], [8.547, 2.463, 11.711], [0.934, 8.445, 8.577], [7.856, 9.02, 15.686], [4.566, 9.791, 5.178], [4.319, 6.324, 5.838], [8.122, -0.007, 12.758], [3.166, 4.347, 9.301], [7.144, 4.911, 22.043], [9.731, 3.158, 23.142], [4.481, 10.16, 23.134], [3.006, 4.828, 17.74], [9.733, 10.157, 23.139], [8.584, 1.411, 23.567], [5.735, 6.658, 21.558], [3.013, 6.66, 21.754], [1.897, 4.911, 22.046], [5.839, 6.648, 19.463], [4.5, 5.077, 19.055], [0.35, 3.39, 19.365], [9.73, 6.656, 23.141], [5.775, 4.913, 23.518], [9.762, 8.158, 19.49], [7.13, 6.746, 17.935], [0.525, 8.413, 23.508], [4.194, 10.414, 17.747], [4.622, 3.268, 14.364], [1.898, 8.411, 22.038], [9.258, 10.416, 18.433], [8.583, 4.911, 23.57], [9.355, 2.706, 18.241], [0.524, 4.906, 23.515], [1.744, 8.429, 19.971], [1.732, 4.917, 19.949], [3.2, 8.525, 17.58], [2.763, 1.398, 18.088], [5.119, 9.049, 14.008], [7.146, 8.406, 22.039], [4.241, 1.498, 19.668], [3.01, 3.163, 21.758], [1.346, 1.431, 19.765], [4.471, 8.254, 19.263], [6.965, 8.411, 19.95], [0.486, 3.153, 21.56], [5.382, 10.131, 19.434], [8.265, 6.656, 21.748], [3.677, 5.274, 16.057], [5.732, 3.169, 21.558], [7.148, 1.41, 22.04], [3.01, 10.161, 21.746], [0.42, 9.951, 19.468], [5.774, 1.412, 23.506], [3.212, 8.748, 13.713], [7.9, 1.351, 18.004], [8.584, 8.403, 23.567], [9.991, 5.207, 18.782], [8.26, 3.162, 21.753], [3.334, 8.414, 23.565], [4.648, 0.936, 15.243], [4.481, 3.162, 23.144], [1.721, 10.066, 17.99], [1.895, 1.41, 22.04], [2.131, 3.824, 14.041], [3.334, 1.409, 23.565], [4.8, 8.231, 16.529], [0.483, 10.162, 21.554], [5.775, 8.411, 23.511], [5.628, 2.594, 15.978], [5.492, 3.215, 19.409], [3.334, 4.914, 23.575], [4.482, 6.661, 23.144], [0.705, 6.688, 19.43], [5.733, 10.156, 21.551], [1.678, 3.264, 17.889], [6.731, 9.94, 17.928], [6.834, 4.858, 19.969], [0.49, 6.656, 21.561], [4.19, 2.913, 17.515], [0.524, 1.406, 23.514], [8.257, 10.158, 21.757], [3.012, 2.067, 14.114], [3.894, 5.204, 13.991], [5.843, 9.793, 15.802], [6.724, 8.918, 12.065], [2.009, 1.251, 15.998], [9.708, 7.659, 16.833], [3.359, 8.816, 11.705], [7.997, 7.582, 10.838], [10.176, 8.187, 9.505], [10.349, 10.068, 15.666], [1.825, 0.625, 10.595], [6.866, 1.4, 19.803], [10.714, 5.927, 13.434], [1.981, 10.507, 13.819], [6.99, 3.904, 15.301], [6.713, 3.151, 17.821], [8.351, 4.942, 17.099], [2.66, 6.869, 13.776], [2.126, 6.714, 17.928], [8.251, 8.492, 18.109], [5.835, 5.921, 14.08], [10.036, 7.981, 14.134]]}, "run_times": ["melt and quench of 2 cells with the learned potential PET-MAD, 64 runs (166 atoms): 2,901 to 5,282 s each on 4 vCPUs (AMD EPYC, Intel Xeon).", "r²SCAN relaxation, 128 runs (166 atoms): 140 to 1,942 s each on 16 vCPUs (AMD EPYC, Intel Xeon).", "HSE06 single point, 4 runs (166 atoms): 425 to 568 s each on 16 vCPUs (AMD EPYC)."]}